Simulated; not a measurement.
{"formula": "HgCdSe2", "space_group": "Cm", "property": "surface energy and band edges", "of": {"face": "(3 0 -1)", "terminations": ["half a plane of HgCdSe2, with HgCdSe2 at 2.16 Å beneath it as cut", "half a plane of HgCdSe2, with HgCdSe2 at 2.16 Å beneath it as cut"]}, "method": {"name": "r²SCAN+rVV10 on a slab, with HSE06 for the band edges that are marked so", "program": "dft", "known_error": "In our tests on ten faces, ionisation energies were on average 0.4 eV off in HSE06 and 0.8 in r²SCAN, and up to 1.1 and 1.7 too low (MgO), and seven faces' affinities 0.3 and 0.4 eV off on average, and up to 0.9 and 1.2; the surface energy is untested."}, "notes": ["The band edges are the crystal's own, and leave out the face's states in the gap, which either side may hold.", "The cut leaves half of one plane on each side, and a face that ends in a whole plane can have very different values.", "The cut breaks 4.7 Hg–Se (2.66 to 2.67 Å) and 2.8 Cd–Se (2.64 Å) bonds per nm², for the two new faces together.", "The slab's two sides end in the same planes, but their atoms may lie differently, so its energy and stress are their means, and any pair of numbers has one for each.", "The slab is bare and stoichiometric. A learned potential (PET-OMat) chose its cut and starting positions, from which r²SCAN+rVV10 relaxed it, with its middle held. A reconstruction may have been missed.", "The remaining notes are on the crystal's structure and ground state.", "With spin–orbit coupling a gap in r²SCAN+rVV10 is usually too narrow, so it needn't be nearer the real one than the gap without."], "caution": "Some of these results are doubtful; see the notes after them.", "structure": {"cell": {"a": 14.368, "b": 4.334, "c": 7.486, "beta": 100.07}, "sites": [["Hg", "2a", 0, 0, 0], ["Hg", "2a", 0.2498, 0, 0.747], ["Cd", "2a", 0.5001, 0, 0.4979], ["Cd", "2a", 0.7504, 0, 0.2469], ["Se", "2a", 0.1885, 0, 0.0624], ["Se", "2a", 0.4379, 0, 0.8098], ["Se", "2a", 0.6865, 0, 0.5573], ["Se", "2a", 0.9371, 0, 0.3139]], "relaxed_in": "r²SCAN+rVV10", "starting_structure": "a calculated one from the Alexandria database", "slab": {"atoms": 64, "thickness_A": 17.3, "surface_cell": {"a": 4.33, "b": 24.45, "gamma": 90.0}}}, "values": {"mean_surface_energy_J_per_m2": 0.43, "ionisation_energy_eV": [5.85, 5.79], "electron_affinity_eV": [5.71, 5.65], "ionisation_energy_hse06_eV": [6.12, 6.07], "electron_affinity_hse06_eV": [5.48, 5.43], "filled_surface_states_above_valence_top_eV": 0.31, "mean_tensile_surface_stress_averaged_over_directions_N_per_m": 0.1, "outer_atoms_move_out_from_slab_middle_A": [{"Se": 0.16, "Cd": -0.57, "Hg": -0.65}, {"Cd": -0.69, "Se": 0.16, "Hg": -0.6}]}, "ground_state": {"method": "r²SCAN+rVV10", "program": "dft", "energy_above_hull_meV_per_atom": 17, "magnetic_order": "none"}, "notes_on_the_results": {"notes": ["The whole of the slab's own gap lies at least 0.2 eV above the crystal's gap. In a thick crystal, charge would pass between the face and the inside and bend the bands, so the ionisation energy and the affinity may be too high by about as much.", "The surface stress isn't converged with thickness: a thinner slab gives -0.1 N/m.", "The values leave out spin–orbit coupling, which takes the crystal's gap from 0.14 to 0.00 eV, and can move both band edges. If it inverts the bands, the real face may have states that cross the gap.", "Another cut of this face gives 0.38 J/m², as the mean of its two sides.", "The remaining notes are on the crystal's structure and ground state.", "In r²SCAN+rVV10, a gap as narrow as this crystal's is often half the real one, or less."]}, "run_times": {"this_property": ["The learned potential PET-OMat, first guess at the structure, which DFT may not use (8 atoms): 9 s on 4 vCPUs (AMD EPYC).", "The learned potential PET-OMat, screening and relaxations of candidate slabs, 5 runs (at most 128 atoms): from 26 s (1 face) to 5.5 min (16 faces) on 16 vCPUs, summing to 8.1 min.", "r²SCAN+rVV10 relaxation in a fixed cell, 8 runs (6 k-points, cell with vacuum): from 43 s (40 atoms, 4 steps) to 2.7 min (64 atoms, 7 steps) on 16 vCPUs (AMD EPYC), summing to 13 min.", "r²SCAN+rVV10 single point, 31 runs: from 11 s (8 atoms, 128 k-points) to 4.8 min (48 atoms, 56 k-points, cell with vacuum) on 16 vCPUs (AMD EPYC), summing to 39 min.", "r²SCAN+rVV10 single point, 3 runs (8 atoms): from 29 s (126 k-points) to 38 s (128 k-points) on 4 vCPUs (AMD EPYC), summing to 98 s.", "r²SCAN+rVV10 single point with band energies, 4 runs (64 atoms, cell with vacuum): from 3.2 min (8 k-points, bands at 17 k-points) to 4.0 min (14 k-points, bands at 15 k-points) on 16 vCPUs (AMD EPYC), summing to 14 min.", "r²SCAN+rVV10 single point with band energies, 2 runs (8 atoms, bands at 1 k-point): 14 s (72 k-points) and 14 s (80 k-points) on 4 vCPUs (AMD EPYC).", "HSE06 single point, 5 runs: from 26 s (8 atoms, 72 k-points) to 6.2 min (40 atoms, 6 k-points, cell with vacuum) on 16 vCPUs (AMD EPYC), summing to 18 min.", "HSE06 single point with band energies (8 atoms, 72 k-points, bands at 5 k-points): 56 s on 16 vCPUs (AMD EPYC).", "Together these used 25 vCPU-hours.", "These runs were for 8 cuts of its faces together."]}}